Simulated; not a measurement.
{"formula": "B13N2", "space_group": "R-3m", "property": "plasma frequency and Fermi velocity", "method": {"name": "r²SCAN", "program": "The DFT code and BoltzTraP2 26.3.1", "known_error": "In our tests on 28 metals, its plasma frequencies missed the measured ones by 13% in the median and were mostly too high, most of all in the magnets Fe and FeSn, at 1.7 and 2.6 times the measured."}, "notes": ["BoltzTraP2 interpolated the bands from 775 irreducible k-points. The sums over the Fermi surface are at 300 K, without spin–orbit coupling, averaged over magnetic domains. The plasma frequency is Drude's, unscreened. All electrons are taken to have one mean free path λ, which isn't calculated. Correlations that make electrons heavier are left out.", "These are the figures of the magnetic order that is given, and can change much with that order.", "The remaining notes are on the crystal's structure and ground state.", "r²SCAN can give a metal moments that are too large, or that the real one lacks, and can choose the wrong order."], "caution": "Some of these results are doubtful; see the notes after them.", "values": {"plasma_frequency_eV": 0.96, "rms_fermi_velocity_1e5_m_per_s": 3.26, "resistivity_times_mean_free_path_1e-16_ohm_m2": 183, "lowest_plasma_frequency_eV": 0.94, "highest_plasma_frequency_eV": 0.99, "resistivity_times_mean_free_path_along_best_axis_1e-16_ohm_m2": 182, "resistivity_times_mean_free_path_along_worst_axis_1e-16_ohm_m2": 184}, "structure": {"cell": {"a": 5.479, "c": 12.407}, "sites": [["B", "3a", 0, 0, 0], ["B", "18h", 0.1094, 0.8906, 0.3873], ["B", "18h", 0.161, 0.839, 0.1423], ["N", "6c", 0, 0, 0.1149]], "relaxed_in": "r²SCAN", "starting_structure": "a calculated one from the Materials Project"}, "ground_state": {"method": "r²SCAN", "program": "dft", "energy_above_hull_meV_per_atom": 139, "magnetic_order": "antiferromagnetic"}, "notes_on_the_results": {"notes": ["The plasma frequency is 0.94 eV in the ab plane and 0.99 along c, with a root mean square of 0.96.", "The resistivity times λ is 182 × 10⁻¹⁶ Ω m² in the ab plane and 184 along c, with a harmonic mean of 183.", "In this method it has few carriers, whose number rests on a slight overlap of the bands, so these figures are only rough.", "The remaining notes are on the crystal's structure and ground state.", "In its magnetic order, a distortion strains the crystal by up to 2.0% and shifts atoms by up to 0.05 Å, which is averaged out in the structure that is given."]}, "run_times": {"this_property": ["r²SCAN single point with band energies, 5 runs (30 atoms, 500 k-points, spin-polarised): from 28 s (bands at 115 k-points) to 1.9 min (bands at 775 k-points) on 16 vCPUs, summing to 5.6 min.", "BoltzTraP2, band interpolation and Boltzmann transport, 3 runs (30 atoms, 6 bands): from 2 s (115 irreducible k-points) to 4 s (775 irreducible k-points) on 4 vCPUs, summing to 8 s.", "Together these used 90 vCPU-minutes."]}}